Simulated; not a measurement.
{"formula": "BaPd2As2", "space_group": "I4/mmm", "property": "sound speeds, the Debye temperature, and rough estimates of the thermal conductivity", "method": {"name": "Christoffel's equation for sound, starting from the crystal as relaxed in AM05", "program": "VASP 6.6.1", "run_in": "AM05", "by_quantity": ["Debye temperature, longitudinal speed of sound, transverse speed of sound: AM05, from the elastic constants"], "in_general": "The elastic constants, from strained cells in the ground state's own method, give the speeds and the Debye temperature. Cahill's model gives the conductivity of a glass, and Slack's formula a rough one for the crystal, with no scattering calculated and the anharmonicity guessed from Poisson's ratio. In our test on 51 measured crystals, with r²SCAN's elastic constants, Slack's was typically off by a factor of 2.6, either way. The ground state's own program gives the stresses. Our own scripts fit the elastic constants to them, and apply the published formulas."}, "caution": "Some of these results are doubtful; see the notes after them.", "structure": {"cell": {"a": 4.456, "c": 10.35}, "sites": [["Ba", "2a", 0, 0, 0], ["Pd", "4d", 0, 0.5, 0.25], ["As", "4e", 0, 0, 0.37]], "relaxed_in": "AM05", "starting_structure": "a calculated one from the Materials Project"}, "values": {"longitudinal_sound_speed_of_a_polycrystal_in_km/s": 3.95, "shear_sound_speed_of_a_polycrystal_in_km/s": 2.14, "Debye_mean_of_the_sound_speeds_in_km/s": 2.37, "highest_sound_speed_in_any_direction_in_km/s": 4.29, "lowest_sound_speed_in_any_direction_in_km/s": 1.79, "acoustic_impedance_of_a_polycrystal_in_MRayl": 31.9, "Debye_temperature_from_the_elastic_constants_in_K": 257, "least_lattice_thermal_conductivity_at_300_K_by_Cahill's_model_in_W/(m_K)": 0.58, "lattice_thermal_conductivity_at_300_K_by_Slack's_formula_in_W/(m_K)": null}, "notes_on_the_results": {"notes": ["Sound, from the elastic constants by VASP's AM05: in a polycrystal 3.95 km/s lengthwise and 2.14 in shear, from a bulk modulus of 77.0 GPa, a shear modulus of 36.9 GPa and a density of 8.08 g/cm³. Its acoustic impedance is 31.9 MRayl.", "The three waves' speeds in km/s are 4.29, 2.28 and 1.83 along a; 3.50, 2.28 and 2.28 along c. Over all directions they range from 1.79 to 4.29.", "Debye temperature: 257 K, from a mean speed of 2.37 km/s, which is over the single crystal's directions and weights the slowest waves most.", "Cahill's model gives 0.58 W/(m K) at 300 K for the conductivity that its lattice would have as a glass, which is roughly the least that it could have.", "In AM05 it is a metal, whose electrons carry and scatter heat, so Slack's estimate is left out.", "A strain moves atoms by up to 0.14 Å, so a constant may depend on the strain's size."]}, "run_times": {"this_calculation": ["The learned potential PET-OMat, finite-difference Hessian to precondition DFT's relaxation, 5 runs (5 atoms): 8 to 12 s each on 4 vCPUs, summing to 46 s.", "VASP, AM05 relaxation in a fixed cell for the elastic constants, 5 runs (5 atoms, 15×15×15 k-mesh): from 4.2 min (2 steps) to 2.9 h (10 steps) on 16 vCPUs, summing to 4.5 h.", "VASP, AM05 single point for the elastic constants (5 atoms, 15×15×15 k-mesh): 2.6 min on 16 vCPUs (AMD EPYC).", "Together these used 73 vCPU-hours."]}}